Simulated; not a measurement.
{"formula": "NdB3O6", "space_group": "C2/c", "property": "phonon spectrum", "method": {"name": "harmonic phonons by finite displacements in r²SCAN", "program": "Our DFT code for the forces and phonopy 4.13 for the interpolation, with our own scripts for the force constants and sums", "known_error": "In our tests of r²SCAN on insulators without moments, the highest optical frequency at Γ, without any longitudinal shift, was typically 1.3% from the measured one (91 crystals) and the entropy at 298 K 1.2% (62), with nine in ten within about 6 and 4%, but one soft polar mode was 30% too low."}, "notes": ["The force constants are from frozen waves at 6 distinct wavevectors, on a superlattice that is at least 12 Å across.", "The LO–TO splitting is from Born charges and ε∞ found by perturbation theory in our DFT code with r²SCAN.", "The optical frequencies at Γ are without the shift of the longitudinal modes.", "The sums over the modes are given whether or not the crystal survives to each temperature, and leave out anharmonicity and thermal expansion.", "The sums also lack the part of the 4f electrons that are held in the core.", "An instability between the calculated wavevectors could be missed, as could a weak one to a uniform strain.", "The Debye temperature is that of a Debye spectrum with the same mean frequency, and can lie far from the usual one, which rests on the sound waves.", "The dispersion's lines are in the reciprocal axes of the conventional cell, and run from Γ up to the wave that doubles the primitive cell. A point with * is interpolated, which is least sure for the lowest branches, and can make a real mode imaginary. At ζ = 0 the longitudinal modes have their shift for that direction.", "Wavevectors q are in the reciprocal axes of the conventional cell.", "Our tests of these vibrations against measurement had no crystal with a partly filled 4f shell in the core.", "The remaining notes are on the crystal's structure and ground state.", "A real form can lie above another if it is made at high pressure or temperature. DFT can also misrank two forms, as r²SCAN puts rutile above anatase, and hcp Co above bcc.", "Nd is calculated as trivalent, with its 4f electrons held in the core, so their moment and levels are left out. Its PAW file is pslibrary's, regenerated with an added f projector that was set by agreement with VASP.", "The gap in r²SCAN is usually too narrow, but the 4f levels that are left out, above all Pr's and Tb's, can really lie inside a wide gap, and make the real one narrower still."], "caution": "The crystal's structure or ground state is in some doubt; see the notes after the results.", "values": {"has_imaginary_modes": false, "highest_frequency_cm-1": 1570, "optical_frequencies_at_gamma_cm-1": [108, 113, 140, 151, 154, 173, 176, 180, 189, 203, 208, 216, 219, 242, 256, 263, 306, 308, 342, 363, 366, 376, 453, 497, 522, 523, 529, 545, 552, 584, 614, 615, 633, 668, 672, 754, 755, 767, 773, 810, 812, 876, 921, 922, 955, 1043, 1084, 1098, 1099, 1161, 1184, 1204, 1291, 1401, 1419, 1431, 1440], "highest_longitudinal_frequency_at_gamma_cm-1": 1570, "frequencies_at_zone_boundary_cm-1": {"q = (1, 0, 0)": [50, 96, 99, 117, 120, 124, 145, 163, 170, 183, 189, 197, 206, 214, 215, 215, 222, 241, 244, 301, 311, 349, 364, 396, 408, 461, 506, 522, 522, 529, 533, 550, 558, 619, 625, 627, 676, 701, 721, 735, 787, 798, 809, 823, 887, 919, 929, 954, 1079, 1089, 1100, 1135, 1162, 1168, 1185, 1354, 1397, 1403, 1405, 1543], "q = (1/2, 1/2, 0)": [77, 80, 95, 104, 131, 133, 158, 163, 178, 185, 192, 192, 207, 210, 211, 221, 236, 236, 261, 271, 313, 331, 350, 360, 447, 456, 497, 508, 525, 536, 567, 572, 583, 584, 615, 617, 691, 692, 705, 712, 763, 766, 874, 879, 903, 906, 941, 942, 1025, 1082, 1101, 1116, 1183, 1190, 1250, 1270, 1408, 1412, 1443, 1518], "q = (1/2, 1/2, 1/2)": [98, 102, 116, 129, 131, 140, 150, 153, 167, 176, 177, 199, 200, 216, 221, 226, 234, 236, 289, 299, 316, 350, 355, 357, 378, 456, 509, 516, 527, 530, 536, 557, 564, 617, 624, 626, 676, 689, 742, 755, 774, 781, 807, 823, 894, 921, 926, 966, 1066, 1079, 1112, 1113, 1169, 1169, 1211, 1308, 1411, 1412, 1450, 1481], "q = (1, 0, 1/2)": [102, 102, 124, 124, 133, 133, 155, 155, 185, 185, 189, 189, 199, 199, 218, 218, 260, 260, 280, 280, 312, 312, 343, 343, 434, 434, 504, 504, 533, 533, 571, 571, 588, 588, 616, 616, 696, 696, 714, 714, 758, 758, 879, 879, 915, 915, 946, 946, 1051, 1051, 1101, 1101, 1199, 1199, 1246, 1246, 1399, 1399, 1464, 1464], "q = (0, 0, 1/2)": [109, 109, 121, 121, 146, 146, 157, 157, 176, 176, 189, 189, 205, 205, 216, 216, 244, 244, 284, 284, 314, 314, 357, 357, 436, 436, 502, 502, 521, 521, 573, 573, 585, 585, 614, 614, 699, 699, 717, 717, 763, 763, 876, 876, 900, 900, 938, 938, 1037, 1037, 1126, 1126, 1189, 1189, 1274, 1274, 1404, 1404, 1453, 1453]}, "dispersion_cm-1": {"(ζ, 0, 0)": {"ζ = 0": [0, 0, 0, 108, 113, 140, 154, 160, 173, 176, 180, 191, 203, 208, 216, 221, 256, 263, 269, 308, 312, 342, 363, 366, 376, 453, 498, 523, 529, 543, 545, 552, 584, 614, 633, 635, 668, 674, 754, 755, 767, 773, 810, 812, 905, 921, 922, 1006, 1043, 1084, 1098, 1101, 1184, 1204, 1291, 1312, 1401, 1419, 1431, 1440], "ζ = 1/2*": [66, 88, 105, 122, 136, 144, 161, 169, 171, 180, 185, 189, 204, 206, 216, 220, 236, 250, 271, 279, 312, 321, 345, 361, 430, 441, 500, 509, 525, 534, 573, 576, 588, 591, 609, 618, 688, 692, 715, 729, 748, 776, 871, 873, 894, 916, 940, 942, 1026, 1076, 1105, 1126, 1185, 1187, 1239, 1329, 1397, 1399, 1425, 1500], "ζ = 1": [50, 96, 99, 117, 120, 124, 145, 163, 170, 183, 189, 197, 206, 214, 215, 215, 222, 241, 244, 301, 311, 349, 364, 396, 408, 461, 506, 522, 522, 529, 533, 550, 558, 619, 625, 627, 676, 701, 721, 735, 787, 798, 809, 823, 887, 919, 929, 954, 1079, 1089, 1100, 1135, 1162, 1168, 1185, 1354, 1397, 1403, 1405, 1543]}, "(0, ζ, 0)": {"ζ = 0": [0, 0, 0, 108, 113, 140, 151, 154, 173, 180, 180, 189, 208, 216, 219, 242, 253, 256, 263, 306, 313, 347, 363, 366, 378, 453, 497, 522, 523, 529, 545, 552, 588, 614, 615, 633, 668, 672, 755, 755, 767, 778, 812, 833, 876, 921, 922, 955, 1084, 1098, 1099, 1099, 1161, 1184, 1204, 1291, 1401, 1431, 1440, 1570], "ζ = 1/2*": [39, 90, 107, 119, 137, 140, 148, 164, 168, 169, 187, 192, 200, 207, 220, 222, 228, 249, 261, 302, 312, 351, 355, 368, 385, 453, 508, 522, 523, 531, 535, 552, 578, 611, 625, 636, 672, 683, 735, 753, 776, 787, 804, 829, 884, 920, 922, 960, 1079, 1098, 1101, 1112, 1169, 1169, 1193, 1325, 1404, 1415, 1421, 1557], "ζ = 1": [50, 96, 99, 117, 120, 124, 145, 163, 170, 183, 189, 197, 206, 214, 215, 215, 222, 241, 244, 301, 311, 349, 364, 396, 408, 461, 506, 522, 522, 529, 533, 550, 558, 619, 625, 627, 676, 701, 721, 735, 787, 798, 809, 823, 887, 919, 929, 954, 1079, 1089, 1100, 1135, 1162, 1168, 1185, 1354, 1397, 1403, 1405, 1543]}, "(0, 0, ζ)": {"ζ = 0": [0, 0, 0, 108, 113, 140, 151, 154, 173, 176, 180, 203, 208, 216, 217, 229, 256, 263, 263, 308, 313, 342, 363, 366, 376, 453, 498, 523, 529, 530, 545, 552, 584, 614, 618, 633, 668, 687, 754, 755, 767, 773, 810, 812, 876, 921, 922, 998, 1043, 1084, 1098, 1102, 1184, 1204, 1268, 1291, 1418, 1419, 1431, 1440], "ζ = 1/4*": [68, 70, 107, 112, 123, 145, 151, 171, 174, 176, 178, 194, 204, 210, 228, 233, 234, 239, 268, 295, 317, 344, 354, 362, 393, 478, 479, 509, 524, 533, 551, 573, 578, 600, 605, 650, 665, 693, 730, 746, 756, 770, 833, 859, 879, 921, 922, 979, 1040, 1053, 1111, 1124, 1182, 1201, 1268, 1284, 1406, 1411, 1442, 1452], "ζ = 1/2": [109, 109, 121, 121, 146, 146, 157, 157, 176, 176, 189, 189, 205, 205, 216, 216, 244, 244, 284, 284, 314, 314, 357, 357, 436, 436, 502, 502, 521, 521, 573, 573, 585, 585, 614, 614, 699, 699, 717, 717, 763, 763, 876, 876, 900, 900, 938, 938, 1037, 1037, 1126, 1126, 1189, 1189, 1274, 1274, 1404, 1404, 1453, 1453]}}, "density_of_states": {"bin_width_cm-1": 100, "percent_of_modes": [3, 17, 13, 8, 4, 11, 7, 7, 5, 5, 3, 7, 2, 1, 6, 1]}, "mean_frequency_cm-1": 603, "mean_frequency_by_element_cm-1": {"Nd": 142, "B": 882, "O": 540}, "debye_temperature_of_the_mean_frequency_K": 1157, "widest_gap_cm-1": 42, "branch_groups": [{"branches": 48, "range_cm-1": [0, 1007], "kinetic_energy_percent": {"O": 65, "B": 23, "Nd": 12}}, {"branches": 4, "range_cm-1": [1024, 1138], "kinetic_energy_percent": {"O": 59, "B": 41}}, {"branches": 4, "range_cm-1": [1161, 1354], "kinetic_energy_percent": {"B": 65, "O": 35}}, {"branches": 4, "range_cm-1": [1396, 1570], "kinetic_energy_percent": {"B": 70, "O": 30}}], "zero_point_energy_meV_per_atom": 112.2, "vibrational_free_energy_meV_per_atom": {"50 K": 112, "100 K": 111, "200 K": 105, "298 K": 94, "600 K": 32, "1000 K": -98}, "vibrational_entropy_J_per_K_mol_atoms": {"50 K": 0.7, "100 K": 3.1, "200 K": 8.5, "298 K": 13.4, "600 K": 25.5, "1000 K": 36.6}, "isochoric_heat_capacity_J_per_K_mol_atoms": {"50 K": 1.8, "100 K": 5.4, "200 K": 10.5, "298 K": 14.1, "600 K": 20.2, "1000 K": 22.9}, "isochoric_specific_heat_at_298_K_J_per_g_K": 0.518, "mean_on_site_force_constant_N_per_m": {"Nd": 217, "B": 588, "O": 392}, "rms_displacement_along_one_axis_at_298_K_Å": {"Nd": 0.065, "B": 0.07, "O": 0.086}, "rms_displacement_along_one_axis_at_0_K_Å": {"Nd": 0.031, "B": 0.051, "O": 0.056}, "rms_displacement_by_axis_at_298_K_Å": {"Nd": {"a": 0.067, "b": 0.065, "c": 0.07}, "B": {"a": 0.072, "b": 0.068, "c": 0.079}, "O": {"a": 0.089, "b": 0.083, "c": 0.099}}}, "structure": {"cell": {"a": 9.8, "b": 8.102, "c": 6.37, "beta": 126.56}, "sites": [["Nd", "4e", 0, 0.1984, 0.25], ["B", "4e", 0, 0.7791, 0.25], ["B", "8f", 0.2254, 0.433, 0.0839], ["O", "8f", 0.1022, 0.3123, 0.9926], ["O", "8f", 0.1056, 0.1118, 0.712], ["O", "8f", 0.2006, 0.4121, 0.5009]], "relaxed_in": "r²SCAN", "starting_structure": "a measured one from the Crystallography Open Database"}, "ground_state": {"method": "r²SCAN", "program": "our DFT code", "energy_above_hull_meV_per_atom": 11, "magnetic_order_without_4f_moments": "none"}, "notes_on_the_results": {"notes": ["The zone's boundary is listed only where a wave doubles the cell. The softest mode there has 51% of its kinetic energy on O and 45% on Nd. O moves furthest.", "The remaining notes are on the crystal's structure and ground state.", "The crystal lies 11 meV per atom above another structure of this formula, one from the Materials Project in space group Pnma."]}, "run_times": {"this_property": ["Our DFT code, r²SCAN single point, 33 runs (20 atoms, 4×4×4 k-mesh): 11 to 35 s each on 4 vCPUs (AMD EPYC), summing to 15 min.", "Our DFT code, r²SCAN single point, 108 runs (40 atoms, 32 k-points): 11 to 30 s each on 16 vCPUs (AMD EPYC), summing to 34 min.", "Our DFT code, r²SCAN DFPT permittivity and Born charges with their ground state (20 atoms, 48 k-points): 57 s on 16 vCPUs (AMD EPYC).", "phonopy, phonon spectrum and thermal properties from given force constants (20 atoms): 6 s on 4 vCPUs (AMD EPYC).", "phonopy, phonon density of states from given force constants (20 atoms): 4 s on 4 vCPUs (AMD EPYC).", "phonopy, phonon dispersion from given force constants (20 atoms): 2 s on 4 vCPUs (AMD EPYC).", "Together these used 10 vCPU-hours."]}}